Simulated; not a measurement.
{"formula": "BaAgSn3", "space_group": "I4mm", "property": "electric field gradients and quadrupole couplings", "method": {"name": "r²SCAN", "program": "dft", "known_error": "In our tests on 74 crystals, 83 quadrupole couplings of various elements lay typically 10% from the measured ones, and within 25% four times in five, though small ones can be far off."}, "notes": ["The gradients are for atoms at rest. Vzz is the tensor's principal value of largest size. A coupling is the size of eQVzz/h, for the isotope's tabulated quadrupole moment Q (Stone, IAEA, INDC(NDS)-0833, 2021). A site's number counts its element's sites in the structure's order.", "Spin–orbit coupling is left out, which can move the gradients at and beside Sn. In our tests it moved some heavy elements' by next to nothing, and Bi's in Bi₂Se₃ by over half."], "caution": "Some of these results are doubtful; see the notes after them.", "values": {"sites": {"Ba": {"Vzz_1e21_V_per_m2": 1.3, "asymmetry": 0.0, "Vzz_axis": "along c", "isotope": "137Ba", "quadrupole_coupling_size_MHz": 7.43, "highest_NQR_line_MHz": 3.71}, "Ag": {"Vzz_1e21_V_per_m2": -1.43, "asymmetry": 0.0}, "Sn1": {"Vzz_1e21_V_per_m2": -8.08, "asymmetry": 0.0}, "Sn2": {"Vzz_1e21_V_per_m2": -13.8, "asymmetry": 0.73}}}, "structure": {"cell": {"a": 5.059, "c": 11.349}, "sites": [["Ba", "2a", 0, 0, 0], ["Ag", "2a", 0, 0, 0.3607], ["Sn", "2a", 0, 0, 0.6031], ["Sn", "4b", 0, 0.5, 0.2497]], "relaxed_in": "r²SCAN", "starting_structure": "a calculated one from the Open Quantum Materials Database"}, "ground_state": {"method": "r²SCAN", "program": "dft", "energy_above_hull_meV_per_atom": 0, "magnetic_order": "none"}, "notes_on_the_results": {"notes": ["At Ag, Sn1 and Sn2, a coarser mesh of k-points may change the gradient by up to a quarter, or by 0.04 × 10²¹ V/m² where it is small."]}, "run_times": {"this_property": ["r²SCAN single point with electric field gradients (5 atoms, 3,200 k-points): 14 s on 16 vCPUs (AMD EPYC).", "r²SCAN single point with electric field gradients (5 atoms, 1,600 k-points): 29 s on 4 vCPUs (AMD EPYC).", "Together these used 5.7 vCPU-minutes."]}}